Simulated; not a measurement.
{"formula": "Be2(BO3)(OH)", "space_group": "Pbca", "property": "relaxed structure and ground state", "method": {"name": "r²SCAN+D4", "program": "dft", "in_general": "The crystal is relaxed with density functional theory in a plane-wave PAW code, using r²SCAN+D4, with spin. That is r²SCAN, a meta-GGA functional, with the D4 correction for dispersion forces. DFT starts from a learned potential's guess (PET-MAD or PET-OMat) where that lies near the starting structure, and from the starting structure too where the guess goes far. A few collinear magnetic orders are tried wherever a moment survives, and the relaxation keeps the starting symmetry unless such an order lowers it. All this is at 0 K, for perfectly ordered crystals, without zero-point energy, spin–orbit coupling or a Hubbard U. D4 adds an attraction between pairs of atoms, whose strength goes by their elements, their numbers of neighbours and their estimated charges, and a term for triples. For many elements the pairs' strength can change abruptly with the number of neighbours, which put steps of up to 40 meV per atom in the energies of their measured crystals as we scaled the cells. Such steps turned up with Be, Na, Mg, K, Ca, Cr, Mn, Fe, Co, Ni, Rb, Sr, Tc, Ru, Pd, In, Sn, Cs, Ba, Eu, Re, Os, Tl and Pb, though seldom with some of them. Smaller ones, of up to about 7 meV per atom, also turned up with some of the other elements, most often Mo and W."}, "notes": ["The dispersion term of r²SCAN+D4 can change abruptly with an atom's number of neighbours. As we scaled measured crystals' cells, this put steps of up to 23 meV per atom in the energies of some with Be. We didn't check this crystal or its elements' references for such a step. One could make its cell and energy wrong."], "structure": {"cell": {"a": 4.418, "b": 9.697, "c": 12.067}, "sites": [["Be", "8c", 0.2227, 0.2348, 0.068], ["Be", "8c", 0.2406, -0.001, 0.1889], ["H", "8c", 0.0377, 0.1891, 0.7249], ["B", "8c", 0.2271, 0.1035, 0.3942], ["O", "8c", 0.0825, 0.5973, 0.1015], ["O", "8c", 0.1169, 0.6858, 0.4667], ["O", "8c", 0.1179, 0.5347, 0.3128], ["O", "8c", 0.2048, 0.1651, 0.6759]], "relaxed_in": "r²SCAN+D4", "starting_structure": "a calculated one from the Materials Project", "before_relaxation": {"space_group": "Pbca", "cell": {"a": 4.431, "b": 9.731, "c": 12.124}, "sites": [["Be", "8c", 0.222, 0.2354, 0.068], ["Be", "8c", 0.2397, 0.0004, 0.1893], ["H", "8c", 0.0369, 0.1876, 0.7247], ["B", "8c", 0.2262, 0.1046, 0.3938], ["O", "8c", 0.0829, 0.5985, 0.1021], ["O", "8c", 0.118, 0.6865, 0.4662], ["O", "8c", 0.1188, 0.5357, 0.3127], ["O", "8c", 0.2042, 0.1638, 0.6757]]}}, "values": {"volume_Å3_per_atom": 8.08, "density_g_per_cm3": 2.41, "formation_energy_eV_per_atom": -2.567, "band_gap_eV": 6.62, "least_direct_gap_eV": 6.62, "magnetic_order": "none"}, "notes_on_the_results": {"notes": ["Relaxed Be₂(BO₃)(OH): space group Pbca, 64 atoms in the primitive cell, 8.08 Å³ per atom, 2.41 g/cm³", "Neighbours: Be1 and Be2 have 4 O at 1.61 to 1.66 Å [BeO₄ tetrahedron, angles 104 to 116°]. H has 1 O at 0.97 Å, and faces 1 O at 1.91 Å (O–H···O 159°). B has 3 O at 1.37 Å. O1, O2 and O3 have 1 B at 1.37 Å and 2 Be at 1.61 to 1.66 Å. O4 has 1 H at 0.97 Å and 2 Be at 1.62 and 1.63 Å (Be–O–Be 131°). The shortest Be–Be distance is 2.66 Å.", "Formation energy: −2.567 eV per atom, from hcp Be (space group P6_3/mmc), H₂ molecules, α-rhombohedral B (space group R-3m) and O₂ molecules.", "Magnetism: no moments survive from a start with parallel spins.", "Band gap (r²SCAN+D4): 6.62 eV, direct, at Γ."]}, "run_times": {"this_calculation": ["The learned potential PET-MAD, first guess at the structure, which DFT may not use (64 atoms): 17 s on 4 vCPUs (AMD EPYC).", "r²SCAN+D4 single point, 2 runs (64 atoms): 10 s (20 k-points, spin-polarised) and 12 s (84 k-points) on 16 vCPUs (AMD EPYC).", "r²SCAN+D4 relaxation (64 atoms, 20 k-points, 6 steps): 9 s on 16 vCPUs (AMD EPYC).", "r²SCAN+D4 single point with band energies, 2 runs (64 atoms, 20 k-points): 6 s (bands at 4 k-points) and 15 s (bands at 54 k-points) on 16 vCPUs (AMD EPYC).", "Together these used 15 vCPU-minutes."]}}